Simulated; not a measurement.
{"formula": "Y2CuAu3Ge4", "space_group": "P-4m2", "property": "Bader charges", "method": {"name": "r²SCAN, with Bader's analysis of the density", "program": "our DFT code", "known_error": "In our tests on over 100 crystals, our DFT code's and VASP's mean charges of an element differed by 0.01 e in the median, and by about 0.3 e at most, in perchlorates, where our DFT code's match a calculation with all the electrons."}, "notes": ["Sites are numbered by element in the order of the structure's list, and are given only where an element's atoms differ by 0.05 e or more.", "A Bader charge is not an oxidation state: in a salt it's usually smaller, and in an alloy it also counts how the atoms share the space.", "Our own script averages the atoms' charges, and gives any maximum of the density on a bond between two like atoms of a non-metal or metalloid to those atoms.", "Electrons between the atoms, as in an electride, count as an atom's unless the density has a maximum there.", "The values leave out spin–orbit coupling."], "structure": {"cell": {"a": 4.144, "c": 11.203}, "sites": [["Y", "2g", 0, 0.5, 0.2253], ["Cu", "1a", 0, 0, 0], ["Au", "1b", 0.5, 0.5, 0], ["Au", "2g", 0, 0.5, 0.648], ["Ge", "1c", 0.5, 0.5, 0.5], ["Ge", "1d", 0, 0, 0.5], ["Ge", "2g", 0, 0.5, 0.8687]], "relaxed_in": "r²SCAN", "starting_structure": "a calculated one from the Alexandria database"}, "values": {"mean_charges_e": {"Y": 1.8, "Cu": -0.06, "Au": -1.07, "Ge": -0.08}, "charges_of_unlike_sites_e": {"Au1": -0.95, "Au2": -1.13, "Ge1": 0.16, "Ge2": 0.16, "Ge3": -0.33}, "mean_basin_volumes_Å3": {"Y": 16.3, "Cu": 14.1, "Au": 24.3, "Ge": 18.2}}, "ground_state": {"method": "r²SCAN", "program": "our DFT code", "energy_above_hull_meV_per_atom": 71, "magnetic_order": "none"}, "run_times": {"this_property": ["Our DFT code, r²SCAN single point with Bader charges (10 atoms, 432 k-points): 43 s on 4 vCPUs (AMD EPYC)."]}}